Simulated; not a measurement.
{"formula": "Gd2Ti2O5Te2", "space_group": "I4/mmm", "property": "Bader charges", "method": {"name": "r²SCAN+rVV10, with Bader's analysis of the density", "program": "our DFT code", "known_error": "In our tests on over 100 crystals, our DFT code's and VASP's mean charges of an element differed by 0.01 e in the median, and by about 0.3 e at most, in perchlorates, where our DFT code's match a calculation with all the electrons."}, "notes": ["Sites are numbered by element in the order of the structure's list, and are given only where an element's atoms differ by 0.05 e or more.", "A Bader charge is not an oxidation state: in a salt it's usually smaller, and in an alloy it also counts how the atoms share the space.", "Our own script averages the atoms' charges, and gives any maximum of the density on a bond between two like atoms of a non-metal or metalloid to those atoms.", "Electrons between the atoms, as in an electride, count as an atom's unless the density has a maximum there.", "The values leave out spin–orbit coupling.", "The remaining notes are on the crystal's structure and ground state.", "Without a U, r²SCAN+rVV10 can turn an insulating oxide or halide with moments into a metal."], "caution": "The crystal's structure or ground state is in some doubt; see the notes after the results.", "structure": {"cell": {"a": 3.854, "c": 26.71}, "sites": [["Gd", "4e", 0, 0, 0.362], ["Ti", "4e", 0, 0, 0.0672], ["O", "2a", 0, 0, 0], ["O", "8g", 0, 0.5, 0.0832], ["Te", "4e", 0, 0, 0.1938]], "relaxed_in": "r²SCAN+rVV10", "starting_structure": "a calculated one, made by putting other elements into a structure from the Materials Project or the Crystallography Open Database and relaxing it with the learned potential PET-OMat"}, "values": {"mean_charges_e": {"Gd": 1.89, "Ti": 2.28, "O": -1.25, "Te": -1.04}, "charges_of_unlike_sites_e": {"O1": -1.08, "O2": -1.3}, "mean_basin_volumes_Å3": {"Gd": 15.4, "Ti": 7.7, "O": 14.8, "Te": 37.7}}, "ground_state": {"method": "r²SCAN+rVV10", "program": "our DFT code", "energy_above_hull_meV_per_atom": 49, "magnetic_order": "antiferromagnetic", "kind_of_order_is_decided_in_this_method": false}, "notes_on_the_results": {"notes": ["The remaining notes are on the crystal's structure and ground state.", "The magnetic order is undecided, since the lowest states are too close to rank with confidence.", "r²SCAN+rVV10 can choose the wrong magnetic order in a metal."]}, "run_times": {"this_property": ["Our DFT code, r²SCAN+rVV10 single point with Bader charges (22 atoms, 324 k-points, spin-polarised): 2.1 min on 16 vCPUs (Intel Xeon)."]}}